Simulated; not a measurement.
{"formula": "LaNi4Si2", "space_group": "I4/mcm", "property": "relaxed structure and formation energy", "method": {"name": "r²SCAN", "program": "dft", "known_error": "On alloys and other crystals with few anions or none in our tests, it missed measured formation enthalpies by 0.05 eV per atom and volumes by 1.5% on average. Its competing phases and elements may have used any of our builds. Put on one zero, their energies agreed within 0.13 meV per atom in nine of ten, but about one magnetic run in fifty ended in another state."}, "notes": ["A learned potential took the relaxation's first steps, and DFT finished it. No distortion of lower symmetry was looked for, except any that an order of spins or orbitals brings, so the crystal may be unstable against one.", "The hull is built from a list of measured and predicted phases of these elements, in the same method. Most of those were relaxed by a learned potential and then loosely by DFT, which in a few left the potential's cell as it was.", "In our tests the cohesive energies of 22 transition metals missed by 0.4 eV per atom on average, and a compound carries its elements' errors in proportion.", "The states at the Fermi level are averaged over about 0.1 eV.", "The formation energy is relative to double hcp La, ferromagnetic fcc Ni and diamond Si.", "Our list of phases has no other structure of this formula, so none was compared."], "structure": {"cell": {"a": 7.313, "c": 7.285}, "sites": [["La", "4a", 0, 0, 0.25], ["Ni", "16l", 0.1414, 0.6414, 0.1599], ["Si", "8h", 0.3472, 0.8472, 0]], "relaxed_in": "r²SCAN", "before_relaxation": {"source": "a guess, made by putting other elements into another crystal's structure, and relaxing or resizing it with learned potentials", "space_group": "I4/mcm", "cell": {"a": 7.297, "c": 7.295}, "sites": [["La", "4a", 0, 0, 0.25], ["Ni", "16l", 0.142, 0.642, 0.1603], ["Si", "8h", 0.3478, 0.8478, 0]]}}, "values": {"formation_energy_eV_per_atom": -0.571, "energy_above_hull_meV_per_atom": 80, "cohesive_energy_eV_per_atom": 5.12, "band_gap_eV": 0.0, "states_at_fermi_level_per_eV_per_atom": 0.53, "unenhanced_sommerfeld_coefficient_mJ_per_K2_per_mol_of_atoms": 1.25, "density_g_per_cm3": 7.33, "volume_Å3_per_atom": 13.92, "magnetic_order": "none", "dimensions_of_bonding": 3, "is_polar": false, "nearest_neighbours_Å": {"Ni–Ni": 2.33, "Ni–Si": 2.43, "La–Ni": 2.89}, "neighbours": {"La": "8 Ni at 2.89 Å, 8 Si at 3.32 Å and 2 La at 3.64 Å", "Ni": "4 Ni (1 at 2.33, 2 at 2.45 and 1 at 2.60 Å), 4 Si (1 at 2.43, 2 at 2.45 and 1 at 2.48 Å) and 2 La at 2.89 Å", "Si": "8 Ni (2 at 2.43, 4 at 2.45 and 2 at 2.48 Å), 1 Si at 3.16 Å and 4 La at 3.32 Å"}, "lowest_mixture_of_other_formulas": [{"formula": "LaNi5Si3", "space_group": "Cmcm", "share_of_atoms": 0.643, "formation_energy_eV_per_atom": -0.698, "structure_is_from": "Alexandria"}, {"formula": "LaNi4Si", "space_group": "Cmmm", "share_of_atoms": 0.214, "formation_energy_eV_per_atom": -0.503, "structure_is_from": "the Materials Project"}, {"formula": "LaNi2Si", "space_group": "R-3m", "share_of_atoms": 0.143, "formation_energy_eV_per_atom": -0.661}], "energy_above_that_mixture_meV_per_atom": 80}, "notes_on_the_results": {"notes": ["The relaxed crystal is itself among the listed phases, one built by analogy with a form of LaNi₄Sn₂.", "No lower state came from starting with parallel or opposed spins."]}, "run_times": {"relaxation_and_ground_state": ["The learned potential PET-OMat, first guess at the structure, which DFT may not use (14 atoms): 7 s on 4 vCPUs (AMD EPYC).", "r²SCAN single point, 8 runs (14 atoms): from 10 s (192 k-points, light settings) to 61 s (192 k-points, spin-polarised, light settings) on 4 vCPUs (Intel Xeon), summing to 4.1 min.", "r²SCAN single point, 3 runs (14 atoms, 192 k-points, spin-polarised, light settings): 17 to 20 s each on 16 vCPUs (Intel Xeon), summing to 56 s.", "r²SCAN relaxation (14 atoms, 192 k-points, 4 steps): 9 s on 16 vCPUs (Intel Xeon).", "r²SCAN single point with band energies (14 atoms, 256 k-points, bands at 146 k-points): 26 s on 16 vCPUs (Intel Xeon).", "Together these used 41 vCPU-minutes."]}}